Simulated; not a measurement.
{"formula": "CaCoF4", "space_group": "I4/mcm", "property": "orbital make-up of the electronic states", "method": {"name": "r²SCAN+U (U = 2.3 eV on Co), with Löwdin's projections of the states", "program": "our DFT code", "known_error": "In our tests on eleven compounds of Cr to Ni, VASP's U, which acts on other orbitals than our DFT code's, gave the d states 1 to 9 points more of the valence edge, in one made the lowest empty state another band's, and moved the d states' centre up by up to 0.4 eV and the anion's p down by up to 0.6 in the five where those were compared, while another choice of orbitals often changes a share by 10 to 60% of itself."}, "notes": ["Our DFT code projects the states on free atoms' orbitals, made orthogonal by Löwdin's method, and our own script averages over energy, so counts and shares are approximate.", "A shell's centre is the mean energy of the middle 80% of its filled states, over all its element's atoms, and its marks are the means around their 10% and 90% points. Its count includes its share of the bonds, so a formally empty shell has one too.", "What a shell has below the lowest energy that is counted, as in the 2s bands of N, O and F, is left out, so its count can be short.", "Energies are from the valence-band top, and states are counted down to −12 eV. A shell may have gaps between its marks, so its centre is a mean and needn't be a level. Weight in a distant band can pull a mark far out, and the centre too.", "The U lowers the filled states of the shell that it acts on and raises the empty ones, so these figures depend on its size.", "The shares of the highest filled and the lowest empty state are means over any states that are degenerate with them. Those within 0.3 eV can differ, since a flatter band nearby can outweigh that state.", "The rest of the states lies in shells that aren't named, such as most elements' outer s, or in no orbital, as between the atoms. Most metals' empty p shells aren't projected on, so their neighbours' counts and shares take in part of that weight.", "The empty d shell of Ca is projected on for the shares, and not for the counts.", "The d shell of Ca is wide enough to take in part of the neighbours' states, so its weight in the filled states can be too high.", "The remaining notes are on the crystal's structure and ground state.", "In our tests on five chlorides and bromides, the gap in r²SCAN with a U was up to 1.5 eV too narrow. We have tested no fluoride, whose gap may be several eV too narrow.", "r²SCAN+U can choose the wrong magnetic order, or give one to a crystal that really has none."], "caution": "The crystal's structure or ground state is in some doubt; see the notes after the results.", "values": {"filled_shells": {"Co 3d": {"electrons_per_atom": 7.1, "centre_eV": -2.14, "lower_mark_eV": -4.9, "upper_mark_eV": -0.1}, "F 2p": {"electrons_per_atom": 5.8, "centre_eV": -3.27, "lower_mark_eV": -4.8, "upper_mark_eV": -1.9}}, "shares_within_0.3_eV_of_the_valence_band_top_percent": {"Co 3d": 86, "F 2p": 13}, "shares_within_0.3_eV_of_the_conduction_band_bottom_percent": {"Co 3d": 91, "F 2p": 3, "the rest": 5}, "shares_of_the_highest_filled_state_percent": {"Co 3d": 80, "F 2p": 19}, "shares_of_the_lowest_empty_state_percent": {"Co 3d": 70, "F 2p": 2, "Ca 3d": 1, "the rest": 27}}, "structure": {"cell": {"a": 5.312, "c": 10.499}, "sites": [["Ca", "4a", 0, 0, 0.25], ["Co", "4d", 0, 0.5, 0], ["F", "16l", 0.2037, 0.7037, 0.1232]], "relaxed_in": "r²SCAN+U (U = 2.3 eV on Co)", "starting_structure": "a calculated one from the Alexandria database"}, "ground_state": {"method": "r²SCAN+U", "program": "our DFT code", "energy_above_hull_meV_per_atom": 46, "magnetic_order": "antiferromagnetic"}, "notes_on_the_results": {"notes": ["The remaining notes are on the crystal's structure and ground state.", "Another structure of this formula, one from Alexandria in space group I4_1/a, lies 21 meV per atom below the crystal.", "The electrons with a U may settle in several states, and this is the lowest that a search found in this cell."]}, "run_times": {"this_property": ["Our DFT code, r²SCAN+U single point with density of states, 2 runs (12 atoms, 6×6×6 k-mesh, 12×12×12 k-mesh for the density of states, spin-polarised): 26 to 65 s each on 16 vCPUs.", "Of these, the runs added for the analysis of the shells (methods run: r²SCAN+U) used 6.9 vCPU-minutes.", "Of these, the runs added for the analysis of the band edges (methods run: r²SCAN+U) used 17 vCPU-minutes.", "A calculation may also rest on runs that weren't added for it."]}}